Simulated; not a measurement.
{"formula": "GeO2", "space_group": "P4_2/mnm", "property": "the elastic constants, and the bulk, shear and Young's moduli", "method": {"name": "small strains, starting from the crystal as relaxed in optB88-vdW", "program": "VASP 6.6.1", "run_in": "optB88-vdW", "as_run": ["VASP strained the relaxed crystal, in optB88-vdW."], "by_quantity": ["bulk modulus: optB88-vdW, Hill's mean"], "in_general": "The cell is strained slightly along each independent direction, its atoms are relaxed, and the elastic constants are read from the stresses, in the ground state's own method and magnetic order. The moduli are Hill's means for a dense polycrystal at 0 K. They say how a perfect crystal gives at first, and nothing of when it yields or breaks. Our DFT code, VASP or ABINIT gives the forces and stresses, and our own scripts fit the constants to them. Outside our DFT code they also relax the atoms, and they correct VASP's stress for its cutoff."}, "notes": ["VASP strained the relaxed crystal, in optB88-vdW."], "structure": {"cell": {"a": 4.46, "c": 2.907}, "sites": [["Ge", "2a", 0, 0, 0], ["O", "4f", 0.3064, 0.3064, 0]], "relaxed_in": "optB88-vdW", "starting_structure": "a measured one from the Crystallography Open Database"}, "values": {"bulk_modulus_in_GPa": 216, "shear_modulus_in_GPa": 125, "Young's_modulus_in_GPa": 315}, "notes_on_the_results": {"notes": ["Elastic constants in GPa (atoms relaxed under strains of about 1%, x along a and y in the plane of a and b): C₁₁ = 274, C₁₂ = 165, C₁₃ = 155, C₃₃ = 507, C₄₄ = 136, C₆₆ = 236.", "A polycrystal, by Hill's mean: bulk modulus 216 GPa, shear modulus 125 GPa, Young's modulus 315 GPa, Poisson's ratio 0.26."]}, "run_times": {"this_calculation": ["The learned potential PET-OMat, finite-difference Hessian to precondition DFT's relaxation, 5 runs (6 atoms): 10 to 12 s each on 4 vCPUs (AMD EPYC), summing to 56 s.", "VASP, optB88-vdW relaxation in a fixed cell for the elastic constants, 5 runs (6 atoms, 300 k-points): from 42 s (2 steps) to 2.2 min (4 steps) on 16 vCPUs, summing to 6.3 min.", "Together these used 1.8 vCPU-hours."]}}